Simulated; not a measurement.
{"molecule": "AlMe3", "what": "The cross section and rate for the ionisation of trimethylaluminium (TMA) by electrons, with its polarisability, in the gas", "formula": "C3H9Al", "ligands": {"Me": "methyl"}, "about": "Each species is calculated as one molecule in vacuum, in its lowest form found. Molecules are chosen to fill series, and some have never been made.", "series": ["The ions of MMe3, in the gas", "The ions of AlMe2X, in the gas", "The ions of AlX3, in the gas", "The ions of Al(allyl)₃₋ₙMeₙ, in the gas", "The ions of AlH₃₋ₙMeₙ, in the gas", "The ions of AlMeₙ, in the gas", "The ions of AlMe₃₋ₙEtₙ, in the gas", "The ions of AlMe₃₋ₙ(iPr)ₙ, in the gas", "The ions of AlMe₃₋ₙ(iBu)ₙ, in the gas", "The ions of AlMe₃₋ₙ(tBu)ₙ, in the gas", "The ions of AlMe₃₋ₙ(CF3)ₙ, in the gas", "The ions of AlMe₃₋ₙ(vinyl)ₙ, in the gas", "The ions of AlMe₃₋ₙ(SiH3)ₙ, in the gas", "The ions of AlMe₃₋ₙFₙ, in the gas", "The ions of AlMe₃₋ₙClₙ, in the gas", "The ions of AlMe₃₋ₙBrₙ, in the gas", "The ions of AlMe₃₋ₙIₙ, in the gas", "The ions of AlMe₃₋ₙ(NCO)ₙ, in the gas", "The ions of AlMe₃₋ₙ(NH2)ₙ, in the gas", "The ions of AlMe₃₋ₙ(NMe2)ₙ, in the gas", "The ions of AlMe₃₋ₙ(NEtMe)ₙ, in the gas", "The ions of AlMe₃₋ₙ(NEt2)ₙ, in the gas", "The ions of AlMe₃₋ₙ(OH)ₙ, in the gas", "The ions of AlMe₃₋ₙ(OMe)ₙ, in the gas", "The ions of AlMe₃₋ₙ(OEt)ₙ, in the gas", "The ions of AlMe₃₋ₙ(OiPr)ₙ, in the gas", "The ions of AlMe₃₋ₙ(SH)ₙ, in the gas", "The ions of AlMe₃₋ₙ(O2CH)ₙ, in the gas", "The ions of AlMe₃₋ₙ(OAc)ₙ, in the gas", "The ions of AlMe₃₋ₙ(acac)ₙ, in the gas"], "method": {"structure": "The lowest form found of the neutral, a singlet, from starts that the learned potential OrbMol-v2 proposed. It was relaxed in ωB97X-D3(BJ), in PySCF.", "cross_section": "The binary-encounter-Bethe (BEB) model of Kim and Rudd (Phys. Rev. A 50, 3954), a formula with no fitted constant, on the binding and kinetic energies of Hartree–Fock orbitals from PySCF 2.15.1. Those are in def2-TZVP. The level with the largest share (98%) of the orbital that ωB97X-D3(BJ)'s ion lacks is moved to ωB97M-V's vertical ionisation energy, as is any that lies above that, and the others keep Hartree–Fock's energies, which are often too deep. The rates depend strongly on those levels, so they're rougher than the peak. It's the total over all the ions that a collision gives, but leaves out excitation followed by autoionisation. Orbitals of like energies are listed together. Atoms beyond Ne have that basis uncontracted, and SBKJC core potentials, after Huo and Kim (Chem. Phys. Lett. 319, 576). Ionisation from those cores is left out.", "on_G₀W₀'s_levels": "The same sum, on ωB97X-D3(BJ)'s orbitals in that basis, with their binding energies from PySCF's G₀W₀ (density-fitted, by analytic continuation), and with no level moved. Each estimates a band of the photoelectron spectrum, without spin–orbit coupling, though beyond about 20 eV a real band often breaks up into satellites. Levels that DFT puts deeper than 40 eV only keep DFT's energies, and are marked so. A level's make-up is Löwdin's, in the free atoms' orbitals.", "dipole_and_polarisability": "ωB97M-V without its VV10 term, in PySCF, with all electrons in x2c-TZVPPall and diffuse functions. The polarisability is the electronic part alone, from the dipole in small static fields."}, "checks_against_measurements": ["On 13 measured peak cross sections of main-group molecules (etchants, CO2 and halides of Si, Ga, Ge and Sn), BEB on Hartree–Fock's levels is off by a mean of 1.54 Å² (20.6%), and it misses the limits that were set beforehand (20% in values, 50% in their differences, and 85% of those with the right sign). Its mean signed error is -9.8%, and its largest is 3.71 Å². Its differences between related molecules are 38% off, and 10 of the 11 that are clearly not zero have the right sign. On those 13, BEB on G₀W₀'s levels is off by 22.7%, and misses the limits too. On 7 more (alcohols, oxides of nitrogen and C2H2), which are too few to judge, the two are off by 12.5% and 20.6%, or 16.1% and 19.5% with a rough value for SiMe4.", "The rates, and the cross sections away from the peak, aren't checked.", "On 240 measured photoelectron bands up to 20 eV, of 50 small closed-shell molecules with no metal (matched in order), G₀W₀ is off by a mean of 0.24 eV (1.6%) and at most 1.0 eV, which passes the limit of 3% that was set beforehand. On 58 measured first bands of closed shells, many with heavy atoms, G₀W₀ is off by a mean of 0.15 eV (1.3%) and at most 0.5 eV, which passes the limit of 3% that was set beforehand. Radicals' aren't checked.", "On 16 measured polarisabilities (of hydrides, halides, three metallocenes and OsO4), ωB97M-V is off by a mean of 0.31 Å³ (3.6%), which passes the limit of 6% that was set beforehand, as do its trends. It had no case like this one, so this counts as unchecked."], "vertical_ionisation_energy_eV": {"ωB97M-V": 9.79, "PBE0-D3(BJ)": 9.52, "r²SCAN-D4": 9.36, "B2GP-PLYP-D3(BJ)": 9.75, "CCSD(T)": 9.93}, "Hartree–Fock_orbitals_[binding_eV,kinetic_eV,electrons]": [[10.6, 27.5, 4, "moved to the ionisation energy"], [13.9, 19.6, 2], [14.2, 25.2, 6], [14.6, 23.9, 6], [24.7, 31.8, 6], [304.3, 435.9, 6]], "BEB_cross_section_Å²": {"10 eV": 0.0606, "12 eV": 0.683, "15 eV": 1.83, "20 eV": 5.02, "30 eV": 9.1, "50 eV": 12.1, "70 eV": 12.5, "100 eV": 11.9, "200 eV": 9.15, "500 eV": 5.22, "1000 eV": 3.12}, "its_peak": {"eV": 67, "Å²": 12.6}, "BEB_rate_coefficient_for_Maxwellian_electrons_m³_per_s": {"kT = 2 eV": {"value": 3.4e-16, "with_the_methods'_highest_and_lowest_ionisation_energies": [3.2e-16, 4.4e-16]}, "kT = 3 eV": {"value": 2.8e-15, "with_the_methods'_highest_and_lowest_ionisation_energies": [2.6e-15, 3.2e-15]}, "kT = 5 eV": {"value": 1.8e-14, "with_the_methods'_highest_and_lowest_ionisation_energies": [1.7e-14, 2e-14]}, "kT = 10 eV": {"value": 9.1e-14, "with_the_methods'_highest_and_lowest_ionisation_energies": [9e-14, 9.6e-14]}}, "on_G₀W₀'s_levels": {"G₀W₀_levels_[binding_eV,kinetic_eV,electrons,make-up]": [[10.1, 28.3, 4, "77% C 2p"], [13.3, 21.1, 2, "65% C 2p"], [13.5, 25.2, 6, "59% C 2p, 36% H 1s"], [13.9, 24.2, 6, "59% C 2p, 36% H 1s"], [21.8, 32.5, 6, "51% C 2s, 39% H 1s"], [278.5, 435.5, 6, "99% C 1s", "DFT's"]], "BEB_cross_section_Å²": {"12 eV": 0.537, "15 eV": 2.01, "20 eV": 5.35, "30 eV": 9.76, "50 eV": 12.9, "70 eV": 13.3, "100 eV": 12.6, "200 eV": 9.62, "500 eV": 5.47, "1000 eV": 3.27}, "its_peak": {"eV": 66, "Å²": 13.3}, "BEB_rate_coefficient_for_Maxwellian_electrons_m³_per_s": {"kT = 2 eV": 3.2e-16, "kT = 3 eV": 2.8e-15, "kT = 5 eV": 1.9e-14, "kT = 10 eV": 9.7e-14}, "agreement": "Its first level, at 10.10 eV, is 3% above ωB97M-V's vertical ionisation energy. Its peak is 6% above that on Hartree–Fock's levels, and its rate at kT = 3 eV is within 1% of theirs."}, "in_ωB97M-V": {"dipole_moment_D": 0.03, "mean_polarisability_Å³": 9.89}, "atoms_in_ωB97X-D3(BJ)_Å": "Al 0.000 0.000 0.000; C -1.897 -0.465 -0.089; H -2.072 -1.459 0.362; H -2.237 -0.546 -1.137; H -2.556 0.253 0.425; C 0.633 1.545 1.018; H -0.098 1.919 1.754; H 0.856 2.382 0.330; H 1.576 1.328 1.549; C 1.317 -1.085 -0.957; H 1.978 -1.610 -0.244; H 0.869 -1.848 -1.614; H 1.980 -0.454 -1.577", "run_times": ["ωB97X-D3(BJ) relaxations of a neutral species, with its vibrations, and its single points in four functionals and with spin–orbit coupling, and its ions at that structure, its Hartree–Fock orbitals and its dipole in small fields, in PySCF (13 atoms): 355 s on 4 vCPUs (AMD EPYC).", "ωB97X-D3(BJ) single points of a neutral and its cation, with the neutral's Hartree–Fock orbitals and G0W0 levels, in PySCF (13 atoms): 43 s on 4 vCPUs (Intel Xeon)."]}